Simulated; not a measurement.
{"formula": "Y2(CO3)2(C2O4)·2H2O", "space_group": "Cmcm", "property": "lattice thermal conductivity", "of": {"temperature_K": 300}, "method": {"name": "harmonic phonons by finite displacements in r²SCAN+rVV10", "program": "Our DFT code for the forces and phonopy 4.13 for the interpolation, with our own scripts for the force constants and sums", "known_error": "In our tests of r²SCAN, 11 of 136 crystals with a measured structure had an imaginary mode, and in 7 crystals whose lowest mode was at 20i to 73i cm⁻¹, VASP's lay within 9 cm⁻¹ of it."}, "notes": ["Wavevectors q are in the reciprocal axes of the conventional cell.", "The remaining notes are on the crystal's structure and ground state.", "The gap in r²SCAN+rVV10 is typically 20 to 30% too narrow, by our tests."], "caution": "Some of these results are doubtful; see the notes after them.", "structure": {"cell": {"a": 14.932, "b": 7.771, "c": 9.49}, "sites": [["Y", "8e", 0.2076, 0, 0], ["H", "16h", 0.1001, 0.3954, 0.0042], ["C", "8f", 0, 0.099, 0.0069], ["C", "8g", 0.2241, 0.8071, 0.25], ["O", "8e", 0.3638, 0, 0], ["O", "8g", 0.1784, 0.9485, 0.25], ["O", "16h", 0.075, 0.171, 0.0118], ["O", "16h", 0.2468, 0.2548, 0.6309]], "relaxed_in": "r²SCAN+rVV10", "starting_structure": "a calculated one from the Materials Project"}, "values": {"conductivity_W_per_m_K": null}, "ground_state": {"method": "r²SCAN+rVV10", "program": "our DFT code", "energy_above_hull_meV_per_atom": 4, "magnetic_order": "none"}, "notes_on_the_results": {"notes": ["No conductivity was calculated, since the Boltzmann equation needs every phonon to be real.", "There are imaginary modes at 5 of the 6 wavevectors that were calculated. The lowest calculated mode is 61i cm⁻¹ at the zone-boundary point q = (1, 0, 0). It has 97% of its kinetic energy on O, and moves the atoms mostly along c. O moves furthest. So the crystal would distort at 0 K, unless zero-point motion prevents it. Heat can make such a structure stable, which harmonic phonons can't show.", "The remaining notes are on the crystal's structure and ground state.", "The crystal's relaxation began in space group C222_1 with 44 atoms in the primitive cell, and ended within 0.03 Å of the higher symmetry of space group Cmcm."]}, "run_times": {"this_property": ["Our DFT code, r²SCAN+rVV10 single point, 162 runs: from 9 s (44 atoms, 32 k-points) to 1.7 min (88 atoms, 16 k-points) on 16 vCPUs, summing to 61 min.", "Our DFT code, r²SCAN DFPT permittivity and Born charges with their ground state (44 atoms, 3×3×3 k-mesh, further k-points of its own for the field's response): 25 s on 16 vCPUs (AMD EPYC).", "phonopy, phonon spectrum and thermal properties from given force constants (44 atoms): 34 s on 4 vCPUs (Intel Xeon).", "phonopy, phonon density of states from given force constants (44 atoms): 5 s on 4 vCPUs (Intel Xeon).", "Together these used 16 vCPU-hours."]}}